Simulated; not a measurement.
{"formula": "BaAgBiS3", "space_group": "P2_1/m", "property": "infrared spectrum", "method": {"name": "r²SCAN+rVV10, from the harmonic vibrations at Γ and the Born charges, with the response to a field in r²SCAN", "program": "dft", "known_error": "In our tests of r²SCAN on 200 measured infrared and Raman lines of 41 crystals, half of the frequencies were within 1.6% and nine in ten within 7%, soft ones worst, but no intensity was compared with a measurement."}, "notes": ["By symmetry, the optical modes are 12Ag + 6Bg, seen in Raman spectra alone; and 5Au + 10Bu, seen in infrared spectra alone.", "Only a few kinds of bond are examined in naming a mode's motion, so it may also stretch others.", "The lines are at their harmonic, transverse frequencies. Stability away from Γ wasn't calculated. Intensities are areas, averaged over directions and for a mole of the formula as it's written. A relative one has the largest as 100, and is null where symmetry forbids the line. Brackets give the direction of the field that is absorbed. Only the main shares of the kinetic energy are given.", "The values leave out spin–orbit coupling.", "The remaining notes are on the crystal's structure and ground state.", "r²SCAN+rVV10 puts Cu's and Ag's filled d levels too high, so such a compound's gap is typically 0.6 to 1.1 eV too narrow, and can close.", "With spin–orbit coupling a gap in r²SCAN+rVV10 is usually too narrow, so it needn't be nearer the real one than the gap without."], "caution": "Some of these results are doubtful; see the notes after them.", "values": {"infrared_active_lines": 15, "strongest_line_cm-1": 118, "its_intensity_km_per_mol": 872, "total_intensity_km_per_mol": 3048, "highest_polar_longitudinal_frequency_cm-1": 270, "lines": [{"frequency_cm-1": 38, "symmetry": "Ag", "relative_intensity": null, "raman_active": true, "kinetic_energy": "Bi 54%, Ba 36%"}, {"frequency_cm-1": 38, "symmetry": "Bu (⊥ b)", "relative_intensity": 0, "raman_active": false, "kinetic_energy": "Ag 56%, Ba 24%"}, {"frequency_cm-1": 40, "symmetry": "Bg", "relative_intensity": null, "raman_active": true, "kinetic_energy": "Bi 99%"}, {"frequency_cm-1": 46, "symmetry": "Au (∥ b)", "relative_intensity": 20, "raman_active": false, "kinetic_energy": "Bi 61%, Ba 20%"}, {"frequency_cm-1": 52, "symmetry": "Au (∥ b)", "relative_intensity": 12, "raman_active": false, "kinetic_energy": "Ag 60%, Ba 23%, S 17%"}, {"frequency_cm-1": 61, "symmetry": "Bg", "relative_intensity": null, "raman_active": true, "kinetic_energy": "Ba 84%"}, {"frequency_cm-1": 62, "symmetry": "Ag", "relative_intensity": null, "raman_active": true, "kinetic_energy": "Ba 39%, Ag 28%, Bi 25%"}, {"frequency_cm-1": 71, "symmetry": "Ag", "relative_intensity": null, "raman_active": true, "kinetic_energy": "Ag 59%, Bi 31%"}, {"frequency_cm-1": 76, "symmetry": "Bu (⊥ b)", "relative_intensity": 0, "raman_active": false, "kinetic_energy": "Ag 54%, Bi 37%"}, {"frequency_cm-1": 80, "symmetry": "Bu (⊥ b)", "relative_intensity": 6, "raman_active": false, "kinetic_energy": "Ba 33%, Bi 30%, Ag 22%"}, {"frequency_cm-1": 96, "symmetry": "Bg", "relative_intensity": null, "raman_active": true, "kinetic_energy": "Ag 82%"}, {"frequency_cm-1": 96, "symmetry": "Ag", "relative_intensity": null, "raman_active": true, "kinetic_energy": "Ba 53%, Bi 24%, Ag 22%"}, {"frequency_cm-1": 99, "symmetry": "Ag", "relative_intensity": null, "raman_active": true, "kinetic_energy": "Ag 71%"}, {"frequency_cm-1": 110, "symmetry": "Bu (⊥ b)", "relative_intensity": 19, "raman_active": false, "kinetic_energy": "Ba 68%, Bi 19%"}, {"frequency_cm-1": 118, "symmetry": "Ag", "relative_intensity": null, "raman_active": true, "kinetic_energy": "Ba 49%, Bi 43%"}, {"frequency_cm-1": 118, "symmetry": "Au (∥ b)", "relative_intensity": 100, "raman_active": false, "kinetic_energy": "S 69%, Ba 29%"}, {"frequency_cm-1": 127, "symmetry": "Bu (⊥ b)", "relative_intensity": 98, "raman_active": false, "kinetic_energy": "S 70%, Ba 18%"}, {"frequency_cm-1": 143, "symmetry": "Bg", "relative_intensity": null, "raman_active": true, "kinetic_energy": "S 94%"}, {"frequency_cm-1": 159, "symmetry": "Ag", "relative_intensity": null, "raman_active": true, "kinetic_energy": "S 95%"}, {"frequency_cm-1": 168, "symmetry": "Au (∥ b)", "relative_intensity": 14, "raman_active": false, "kinetic_energy": "S 91%", "motion": "stretches Ag–S"}, {"frequency_cm-1": 174, "symmetry": "Bu (⊥ b)", "relative_intensity": 20, "raman_active": false, "kinetic_energy": "S 83%", "motion": "stretches Ag–S"}, {"frequency_cm-1": 194, "symmetry": "Ag", "relative_intensity": null, "raman_active": true, "kinetic_energy": "S 90%", "motion": "stretches Ag–S"}, {"frequency_cm-1": 196, "symmetry": "Bu (⊥ b)", "relative_intensity": 51, "raman_active": false, "kinetic_energy": "S 76%, Bi 16%", "motion": "stretches Ag–S"}, {"frequency_cm-1": 202, "symmetry": "Bg", "relative_intensity": null, "raman_active": true, "kinetic_energy": "S 86%", "motion": "stretches Ag–S"}, {"frequency_cm-1": 211, "symmetry": "Ag", "relative_intensity": null, "raman_active": true, "kinetic_energy": "S 91%"}, {"frequency_cm-1": 211, "symmetry": "Au (∥ b)", "relative_intensity": 4, "raman_active": false, "kinetic_energy": "S 99%"}, {"frequency_cm-1": 212, "symmetry": "Bu (⊥ b)", "relative_intensity": 0, "raman_active": false, "kinetic_energy": "S 95%", "motion": "stretches Ag–S"}, {"frequency_cm-1": 217, "symmetry": "Bg", "relative_intensity": null, "raman_active": true, "kinetic_energy": "S 99%"}, {"frequency_cm-1": 225, "symmetry": "Ag", "relative_intensity": null, "raman_active": true, "kinetic_energy": "S 95%", "motion": "stretches Ag–S"}, {"frequency_cm-1": 233, "symmetry": "Ag", "relative_intensity": null, "raman_active": true, "kinetic_energy": "S 97%", "motion": "stretches Ag–S"}, {"frequency_cm-1": 251, "symmetry": "Bu (⊥ b)", "relative_intensity": 3, "raman_active": false, "kinetic_energy": "S 98%"}, {"frequency_cm-1": 253, "symmetry": "Bu (⊥ b)", "relative_intensity": 0, "raman_active": false, "kinetic_energy": "S 98%"}, {"frequency_cm-1": 266, "symmetry": "Ag", "relative_intensity": null, "raman_active": true, "kinetic_energy": "S 99%"}]}, "structure": {"cell": {"a": 8.448, "b": 4.158, "c": 9.164, "beta": 105.39}, "sites": [["Ag", "2e", 0.0899, 0.25, 0.0905], ["Ba", "2e", 0.2024, 0.25, 0.7476], ["Bi", "2e", 0.6761, 0.25, 0.6563], ["S", "2e", 0.103, 0.25, 0.3761], ["S", "2e", 0.554, 0.25, 0.3436], ["S", "2e", 0.7582, 0.25, 0.9818]], "relaxed_in": "r²SCAN+rVV10", "starting_structure": "a calculated one from the Alexandria database"}, "ground_state": {"method": "r²SCAN+rVV10", "program": "dft", "energy_above_hull_meV_per_atom": 22, "magnetic_order": "none"}, "notes_on_the_results": {"notes": ["The second strongest line, at 127 cm⁻¹, is 98% as strong as the strongest, so a small error could make them change places.", "The Born charges, as means over directions and each element's atoms, are 0.79 for Ag, 3.05 for Ba, 4.83 for Bi and −2.89 for S. A line's dipole needn't follow from the mean Born charges, since their principal values run from 0.42 to 0.99 for Ag, from 2.53 to 3.91 for Ba, from 2.59 to 6.35 for Bi and from −3.93 to −1.58 for S."]}, "run_times": {"this_property": ["r²SCAN+rVV10 finite-difference Γ-point phonons with their ground state (12 atoms, 72 k-points): 2.9 min on 16 vCPUs (Intel Xeon).", "r²SCAN DFPT permittivity and Born charges with their ground state (12 atoms, 72 k-points, further k-points of its own for the field's response): 42 s on 16 vCPUs (AMD EPYC).", "Together these used 57 vCPU-minutes."]}}